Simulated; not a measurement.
{"formula": "Rb3Np2PuSe6", "space_group": "C2/m", "property": "magnetic ordering temperature, exchange couplings and magnons", "method": {"name": "r²SCAN+rVV10 fit to collinear orders' energies, with a classical Monte Carlo", "program": "The DFT code and UppASD 6.0.2", "known_error": "Our tests had too few crystals with such spins to give its error."}, "notes": ["The Curie–Weiss temperature is much rougher than an ordering temperature, and can have the wrong sign where couplings compete.", "The remaining notes are on the crystal's structure and ground state.", "A partly filled 5f shell has several states in r²SCAN, and a calculation can end in one that is up to 0.1 eV per atom above the lowest, with another gap and another ranking of the magnetic orders.", "The ground state's moments on neptunium and plutonium are the spins alone, without the orbital moments that spin–orbit coupling brings. The real moments on neptunium and plutonium, and their order, may be quite different, or they may vanish.", "r²SCAN puts the filled 5f levels of neptunium and plutonium too high and the empty ones too low, so the real gap may be much wider than r²SCAN's.", "r²SCAN+rVV10 can choose the wrong magnetic order, or give one to a crystal that really has none."], "caution": "Some of these results are doubtful; see the notes after them.", "structure": {"cell": {"a": 7.487, "b": 12.996, "c": 8.263, "beta": 107.54}, "sites": [["Rb", "2a", 0, 0, 0], ["Rb", "4g", 0, 0.3334, 0], ["Np", "4h", 0, 0.1669, 0.5], ["Pu", "2d", 0, 0.5, 0.5], ["Se", "4i", 0.2357, 0, 0.7014], ["Se", "8j", 0.233, 0.3331, 0.7007]], "relaxed_in": "r²SCAN+rVV10", "starting_structure": "a calculated one from the Alexandria database"}, "values": {"curie_temperature_K": null}, "ground_state": {"method": "r²SCAN+rVV10", "program": "dft", "energy_above_hull_meV_per_atom": 0, "magnetic_order": "ferromagnetic"}, "notes_on_the_results": {"notes": ["The fit is too poor for any of the figures below to be given as a value. Such a misfit comes from couplings of more than two spins, from orbitals that are filled differently in different orders, or from longer couplings than could be fitted.", "The couplings are from the energies of collinear orders, with the relaxed crystal held. 24 runs were made, in cells of up to 24 atoms, of which 1 is left out, for moments that changed their sizes or directions. The k-meshes have 30 to 60 points.", "They are fitted to E = −Σ J e·e over pairs of unit vectors, so a positive J favours parallel spins. There are 8 couplings, out to 8.3 Å, which take in those of longer bonds. Of the couplings, 7 are too small to tell from none, and taken as none. The fit has no separate term for 4 bonds within that reach, the shortest at 7.50 Å, so their couplings are either missing or taken in by others. The fit misses the energies by 44 meV per spin, where those energies span 160 meV per spin. The spins are Np 4.0 and Pu 5.0 μB, by the orders' net moments. Spin–orbit coupling is left out, and the functional describes the f moments of Np and Pu badly, so what follows may be far from the truth.", "The chief couplings in meV, each with the first atom's number of such neighbours: Np–Pu +11.7 (2 at 4.33 Å).", "All of one atom's couplings add up to: Np +23.4, Pu +46.7 meV.", "In the model this order is stable against every small turn, so no spiral, canting or other order lies lower.", "In a classical Monte Carlo (UppASD) it orders at 4.2 K, against 128 K in mean field. Its couplings of over a twentieth of the strongest join the spins only into chains. The Monte Carlo's figure then rests on what little holds the order together, and on the shape of the sample that was simulated, so it isn't given as a value. Whether and where the real crystal orders would also depend on quantum fluctuations and on the anisotropy, which is left out. The Curie–Weiss temperature is +127 K for these classical spins.", "Magnons, by UppASD's linear spin-wave theory without anisotropy: their band is 30 meV wide, and some spins twist almost freely, at least in one direction, so no stiffness is given for the long waves.", "With the same couplings, quantum spins that all had one S would have mean-field and Curie–Weiss temperatures (S + 1)/S times as large as these classical ones. But the model's moments differ in size, and if the real spins do too, no such factor holds."]}, "run_times": {"this_property": ["r²SCAN+rVV10 single point, 24 runs (spin-polarised): from 99 s (12 atoms, 60 k-points) to 90 min (24 atoms, 32 k-points) on 16 vCPUs, summing to 9.3 h.", "r²SCAN+rVV10 single point, with its SCF unconverged (24 atoms, 32 k-points, spin-polarised): 12 min on 16 vCPUs (Intel Xeon).", "UppASD, classical Heisenberg Monte Carlo temperature scan with the model's ground state and spin waves (3 spins and 4 couplings per cell, supercells of some thousands of spins): 24 s on 16 vCPUs (AMD EPYC).", "Together these used 153 vCPU-hours."]}}